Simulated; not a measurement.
{"material": "amorphous Al₄₉Mg₂₆Si₁₃Y₁₂ oxide", "family": "silicate glasses and oxynitrides", "design": {"base": "Al", "second": "Si", "second_percent": 13, "third": "Y", "third_percent": 12, "fourth": "Mg", "fourth_percent": 26, "nitrogen": 0}, "nominal_atomic_percent": {"Al": 20.12, "Mg": 10.68, "O": 58.93, "Si": 5.34, "Y": 4.93}, "method": "One cell of this glass, which learned potentials quenched from the melt and DFT then relaxed. One cell's values scatter about the glass's. Springs kept the hot anions from pairing. So fast a quench leaves more disorder than a real glass has, and the composition may really crystallise or unmix. VASP then calculated the cells in r²SCAN+rVV10 at one k-point, without spin. A cell counts as relaxed if no force is over 0.15 eV/Å. A learned potential proposes how the ions follow a strain or a field, and directions in which it slides are pinned. That can leave one cell's modulus a fifth too high. The moduli are Voigt's averages, an upper bound. Neighbours are counted within 1.32 times the cation's usual distance to its three nearest anions, and their means are over the cations. The mean bond length averages each kind of bond's median. The formation energy is from the elements' crystals and molecules, whose runs had their own cutoff and k-meshes, with no correction. The electrons' responses are plain r²SCAN's. The spectrum is of independent electrons on a finer mesh, with the empty bands raised by HSE06's shift. Tauc's line is fitted where α is 30,000 to 200,000 per cm, and no gap is given where it ends well below the cells' lowest transitions. The index is at 633 nm, from ε∞ in a finite field, with that spectrum's dispersion.", "check_against_measurements": {"summary": "Against measurements on dense films and bulk glasses of oxides and oxynitrides, this method's mean error, and its root-mean-square error in a change, were: density 1% low and 5% (45 cases); Young's modulus 18% low and 21% (29 cases); index 1% high and 3% (34 cases); dielectric constant κ 3% low and 37% (76 cases); Tauc gap 13% low and 23% (31 cases, and 1 with no value). Over amorphous materials of all sorts, they were 1% high and 2% for 50 bond lengths, and 1% high and 13% for 53 coordination numbers. No formation energy or thermal conductivity was compared.", "properties": {"density": {"bar": "met", "least_change_taken_as_resolved": "12%"}, "Young's modulus": {"bar": "missed, with an error in a change of 21% (23% among films), against a bar of 11% and 64% for predicting no change", "least_change_taken_as_resolved": "26%"}, "refractive index": {"bar": "missed, with an error in a change of 4.1% among films, against a bar of 3.5% and 19% for predicting no change", "least_change_taken_as_resolved": "7%"}, "dielectric constant κ": {"bar": "missed, with an error in a change of 37% (45% among films), against a bar of 15% and 90% for predicting no change", "least_change_taken_as_resolved": "45%"}, "Tauc gap": {"bar": "missed, with an error in a change of 23%, against a bar of 9% and 39% for predicting no change", "least_change_taken_as_resolved": "26%"}, "mean bond length": {"bar": "missed, with an error in a change of 2.7% among films, against a bar of 2% and 22% for predicting no change", "least_change_taken_as_resolved": "4%"}, "mean coordination number": {"bar": "missed, with an error in a change of 13% (15% among films), against a bar of 10% and 69% for predicting no change", "least_change_taken_as_resolved": "17%"}}}, "atoms_in_the_cell": {"Al": 21, "Mg": 11, "O": 60, "Si": 5, "Y": 5}, "density_g_per_cm3": 3.361, "youngs_modulus_gpa": 132.627, "mean_coordination": 4.833, "mean_bond_length_angstrom": 1.941, "formation_energy_ev_per_atom": -3.219, "bulk_modulus_gpa": 103.055, "shear_modulus_gpa": 51.586, "failures": [], "structure_from_the_learned_potential": {"cubic_cell_side_angstrom": 10.571, "positions_angstrom": {"Al": [[3.696, 6.302, 3.687], [4.257, 5.592, 6.82], [1.139, 2.092, 10.542], [9.176, 0.842, 1.232], [2.015, 3.523, 2.762], [0.402, 6.558, 1.451], [8.043, 5.61, 4.475], [5.913, 1.771, 8.177], [7.652, 3.372, 2.425], [5.239, 4.786, 1.717], [9.031, 0.839, 3.988], [7.698, 7.883, 9.11], [0.434, 3.567, 7.978], [8.003, 5.93, 1.165], [5.815, 9.444, 8.036], [7.332, 5.491, 7.257], [0.595, 2.408, 5.215], [6.306, 0.515, 5.365], [4.701, 2.038, 2.688], [8.879, 8.826, 1.133], [1.508, 6.224, 7.338]], "Mg": [[2.735, 4.996, 0.612], [6.028, 4.968, 9.662], [3.048, 0.718, 4.507], [6.281, 7.76, 3.061], [5.787, 3.285, 5.055], [3.436, 0.071, 8.701], [4.184, 8.587, 5.827], [9.334, 5.841, 9.191], [8.468, 3.136, 9.899], [5.924, 10.065, 0.31], [8.211, 2.933, 6.835]], "O": [[5.116, 1.207, 4.259], [7.782, 7.642, 1.771], [7.75, 1.789, 8.612], [0.169, 0.961, 4.369], [9.595, 5.547, 5.244], [3.1, 6.096, 8.029], [8.012, 10.326, 0.429], [8.208, 2.35, 3.784], [0.03, 8.339, 1.515], [0.289, 5.296, 8.168], [7.72, 9.438, 8.001], [3.031, 2.218, 3.196], [0.098, 0.605, 0.267], [8.166, 5.047, 2.84], [5.275, 6.099, 2.894], [2.734, 10.177, 2.87], [0.502, 10.297, 7.784], [0.756, 3.82, 4.071], [1.716, 6.669, 0.244], [1.123, 7.918, 7.644], [7.958, 10.568, 5.039], [8.229, 6.961, 7.594], [4.095, 1.541, 7.437], [2.813, 7.725, 3.035], [4.894, 8.954, 3.939], [7.209, 4.586, 5.714], [0.46, 6.37, 3.204], [4.151, 6.604, 5.392], [2.164, 3.386, 7.906], [6.49, 1.972, 6.435], [5.833, 3.414, 2.995], [4.096, 3.445, 1.115], [2.884, 1.681, 10.083], [2.814, 9.381, 10.033], [6.066, 8.425, 9.535], [6.871, 4.422, 0.898], [4.136, 8.848, 7.819], [4.573, 5.704, 0.235], [10.166, 2.837, 6.583], [1.383, 3.417, 1.119], [7.386, 7.211, 4.609], [8.569, 2.448, 1.161], [9.31, 10.295, 2.599], [5.298, 2.936, 9.437], [5.479, 0.299, 9.068], [1.562, 5.828, 5.618], [9.242, 8.425, 9.884], [9.701, 5.681, 0.627], [8.131, 4.341, 8.343], [4.177, 3.884, 6.202], [2.886, 5.031, 2.76], [5.895, 9.652, 6.258], [2.235, 2.05, 5.729], [5.702, 5.684, 7.817], [5.094, 1.218, 1.097], [2.268, 9.563, 5.662], [7.544, 6.332, 10.002], [4.795, 8.815, 1.404], [10.396, 8.849, 5.516], [10.45, 2.684, 9.382]], "Si": [[3.84, 8.985, 2.699], [4.338, 2.26, 0.029], [0.441, 5.437, 4.532], [3.181, 2.736, 6.861], [0.975, 9.221, 6.64]], "Y": [[0.883, 9.113, 3.497], [4.006, 7.565, 9.722], [9.164, 0.21, 8.888], [0.935, 8.659, 9.932], [8.218, 8.577, 5.97]]}}, "structure_relaxed_by_dft": {"cubic_cell_side_angstrom": 10.553, "positions_angstrom": {"Al": [[3.692, 6.284, 3.677], [4.247, 5.584, 6.81], [1.136, 2.077, 10.516], [9.161, 0.842, 1.223], [2.0, 3.519, 2.75], [0.414, 6.544, 1.455], [8.022, 5.596, 4.471], [5.899, 1.765, 8.156], [7.642, 3.365, 2.418], [5.233, 4.777, 1.705], [9.017, 0.831, 3.979], [7.688, 7.876, 9.103], [0.426, 3.557, 7.97], [7.995, 5.923, 1.17], [5.804, 9.423, 8.026], [7.322, 5.486, 7.241], [0.591, 2.401, 5.201], [6.29, 0.508, 5.343], [4.68, 2.044, 2.672], [8.868, 8.818, 1.146], [1.5, 6.217, 7.341]], "Mg": [[2.73, 4.977, 0.588], [6.029, 4.96, 9.639], [3.03, 0.718, 4.489], [6.274, 7.749, 3.071], [5.772, 3.269, 5.039], [3.427, 0.064, 8.669], [4.179, 8.576, 5.815], [9.321, 5.844, 9.188], [8.435, 3.136, 9.885], [5.912, 10.042, 0.31], [8.191, 2.929, 6.82]], "O": [[5.105, 1.215, 4.244], [7.78, 7.629, 1.79], [7.73, 1.791, 8.589], [0.172, 0.954, 4.353], [9.572, 5.544, 5.244], [3.092, 6.072, 8.025], [7.992, 10.311, 0.426], [8.194, 2.343, 3.777], [0.035, 8.323, 1.518], [0.281, 5.285, 8.166], [7.707, 9.426, 7.993], [3.013, 2.215, 3.189], [0.103, 0.583, 0.26], [8.157, 5.037, 2.838], [5.268, 6.091, 2.879], [2.717, 10.162, 2.856], [0.514, 10.298, 7.778], [0.748, 3.815, 4.061], [1.727, 6.664, 0.246], [1.134, 7.913, 7.644], [7.937, 10.533, 5.01], [8.218, 6.954, 7.586], [4.093, 1.535, 7.416], [2.813, 7.711, 3.039], [4.89, 8.956, 3.93], [7.191, 4.57, 5.706], [0.461, 6.375, 3.211], [4.147, 6.592, 5.379], [2.155, 3.38, 7.902], [6.478, 1.961, 6.414], [5.826, 3.411, 2.983], [4.092, 3.428, 1.115], [2.877, 1.676, 10.054], [2.823, 9.378, 10.02], [6.055, 8.408, 9.523], [6.87, 4.406, 0.888], [4.128, 8.82, 7.801], [4.568, 5.678, 0.222], [10.147, 2.835, 6.57], [1.375, 3.404, 1.105], [7.364, 7.195, 4.62], [8.564, 2.447, 1.159], [9.289, 10.271, 2.585], [5.292, 2.936, 9.413], [5.462, 0.297, 9.053], [1.559, 5.807, 5.626], [9.229, 8.419, 9.877], [9.692, 5.674, 0.632], [8.114, 4.338, 8.331], [4.171, 3.879, 6.193], [2.877, 5.023, 2.745], [5.884, 9.636, 6.252], [2.228, 2.045, 5.718], [5.694, 5.688, 7.802], [5.091, 1.209, 1.093], [2.276, 9.556, 5.655], [7.534, 6.328, 9.993], [4.786, 8.79, 1.393], [10.384, 8.837, 5.515], [10.42, 2.662, 9.366]], "Si": [[3.832, 8.977, 2.688], [4.335, 2.248, 0.021], [0.438, 5.428, 4.531], [3.173, 2.732, 6.851], [0.984, 9.213, 6.637]], "Y": [[0.88, 9.083, 3.498], [3.994, 7.544, 9.707], [9.152, 0.227, 8.867], [0.935, 8.681, 9.939], [8.214, 8.56, 5.966]]}}, "run_times": ["melt and quench on the learned potential PET-MAD-S 1.6 (with VASP's single points, to correct its pressure), 6 runs (97 to 102 atoms): 5,836 to 8,168 s each on 4 vCPUs (AMD EPYC).", "r²SCAN+rVV10 relaxation in VASP, 6 runs (97 to 102 atoms): 218 to 480 s each on 16 vCPUs (AMD EPYC, Intel Xeon).", "r²SCAN response to a field in VASP, 4 runs (97 to 102 atoms): 741 to 1,125 s each on 16 vCPUs (AMD EPYC, Intel Xeon).", "r²SCAN+rVV10 force constants in VASP, 4 runs (97 to 102 atoms): 361 to 935 s each on 16 vCPUs (AMD EPYC, Intel Xeon).", "r²SCAN+rVV10 elastic constants in VASP, 6 runs (97 to 102 atoms): 665 to 1,577 s each on 16 vCPUs (AMD EPYC, Intel Xeon).", "HSE06 levels in VASP, 4 runs (97 to 102 atoms): 111 to 201 s each on 16 vCPUs (Intel Xeon).", "r²SCAN optical spectrum in VASP, 4 runs (97 to 102 atoms): 427 to 629 s each on 16 vCPUs (AMD EPYC, Intel Xeon)."]}